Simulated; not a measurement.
{"formula": "GaMo4S8", "space_group": "F-43m", "property": "magnetic order and moments", "units": {"net spin moment": "μB per formula unit", "spin moment of Mo": "μB"}, "notes": ["An atom's calculated moment is the spin within a sphere whose radius is about 0.4 of its shortest bond. That isn't what is measured: in an ionic crystal it leaves out part of the ion's spin, a tenth in one test. So no difference from a measured moment is worked out.", "The measured volume is a single paper's, mostly at room temperature, and other papers' can differ from it by 1 or 2%.", "A ground state's magnetic order is among collinear orders.", "A ground state's net spin moment is of the spins alone.", "A ground state's spin moment of Mo is of the spin within an atomic sphere.", "A hybrid's magnetic order is among a few collinear orders from r²SCAN's search.", "The starting structure is a measured one from the Crystallography Open Database, with 13 atoms in the primitive cell.", "The ground states with a U are in PBE+U (U = 4.38 eV on Mo).", "Each ground state has the lowest of a few collinear magnetic orders, which needn't be the real crystal's.", "A method without structure_from relaxed the crystal itself. Its time sums all of its runs on this crystal, with any search of magnetic orders. A method with structure_from starts from that ground state, whose runs its time leaves out, and so does one with relaxed_again_from, which then relaxes the crystal by its own method. Runs on elements and free atoms, which many crystals share, are mostly left out too. Machines differ, so like runs' times can differ severalfold. K-points are counted before symmetry."], "notes_on_several_methods": [{"methods": ["LDA", "AM05", "BLYP", "PBE", "PBEsol", "revPBE", "RPBE", "BEEF-vdW", "optB86b-vdW", "optB88-vdW", "PBE+D3", "rev-vdW-DF2", "revPBE+D3", "rVV10", "vdW-DF-cx", "vdW-DF3-opt2", "OFR2", "revTPSS"], "note": "The ground state's runs didn't search the filling of the open d or f shell, so a state of lower energy, perhaps with a gap, may have been missed."}], "calculated": {"the local density approximation": [{"method": "LDA", "program": "our DFT code", "qualified_as": {"magnetic order": "undecided"}, "values": {"magnetic order": "ferromagnetic", "net spin moment": 0.89, "spin moment of Mo": 0.13}, "vCPU_hours": 0.31, "longest_run": "Our DFT code, LDA single point (13 atoms, 6×6×6 k-mesh, spin-polarised, light settings): 23 s on 4 vCPUs (AMD EPYC)"}], "GGAs": [{"method": "AM05", "program": "VASP 6.6.1", "qualified_as": {"magnetic order": "undecided"}, "values": {"magnetic order": "ferromagnetic", "net spin moment": 0.98, "spin moment of Mo": 0.15}}, {"method": "BLYP", "program": "our DFT code", "qualified_as": {"magnetic order": "undecided"}, "values": {"magnetic order": "ferromagnetic", "net spin moment": 1.0, "spin moment of Mo": 0.17}, "vCPU_hours": 1.0, "longest_run": "Our DFT code, BLYP single point with band energies (13 atoms, 7×7×7 k-mesh, bands at 17 k-points, spin-polarised): 35 s on 16 vCPUs (AMD EPYC)"}, {"method": "PBE", "program": "VASP 6.6.1", "values": {"magnetic order": "ferromagnetic", "net spin moment": 1.0, "spin moment of Mo": 0.16}}, {"method": "PBE", "program": "our DFT code", "values": {"magnetic order": "ferromagnetic", "net spin moment": 1.0, "spin moment of Mo": 0.16}, "vCPU_hours": 0.67, "longest_run": "Our DFT code, PBE relaxation (13 atoms, 192 k-points, spin-polarised, 5 steps): 22 s on 16 vCPUs (Intel Xeon)"}, {"method": "PBEsol", "program": "our DFT code", "qualified_as": {"magnetic order": "undecided"}, "values": {"magnetic order": "ferromagnetic", "net spin moment": 0.99, "spin moment of Mo": 0.15}, "vCPU_hours": 0.15, "longest_run": "Our DFT code, PBEsol single point (13 atoms, 432 k-points, spin-polarised): 13 s on 4 vCPUs (AMD EPYC)"}, {"method": "PBEsol", "program": "VASP 6.6.1", "qualified_as": {"magnetic order": "with moments that are too faint to trust"}, "values": {"magnetic order": "ferromagnetic", "net spin moment": 0.99, "spin moment of Mo": 0.15}}, {"method": "revPBE", "program": "our DFT code", "qualified_as": {"magnetic order": "undecided"}, "values": {"magnetic order": "ferromagnetic", "net spin moment": 1.0, "spin moment of Mo": 0.16}, "vCPU_hours": 0.95, "longest_run": "Our DFT code, revPBE relaxation (13 atoms, 192 k-points, spin-polarised, 6 steps): 43 s on 16 vCPUs (AMD EPYC)"}, {"method": "RPBE", "program": "our DFT code", "qualified_as": {"magnetic order": "undecided"}, "values": {"magnetic order": "ferromagnetic", "net spin moment": 1.0, "spin moment of Mo": 0.16}, "vCPU_hours": 0.7, "longest_run": "Our DFT code, RPBE single point with band energies (13 atoms, 7×7×7 k-mesh, bands at 7 k-points, spin-polarised): 25 s on 4 vCPUs (AMD EPYC)"}], "GGAs with dispersion forces": [{"method": "BEEF-vdW", "program": "VASP 6.6.1", "qualified_as": {"magnetic order": "undecided"}, "values": {"magnetic order": "ferromagnetic", "net spin moment": 1.0, "spin moment of Mo": 0.17}}, {"method": "optB86b-vdW", "program": "VASP 6.6.1", "values": {"magnetic order": "ferromagnetic", "net spin moment": 1.0, "spin moment of Mo": 0.15}}, {"method": "optB88-vdW", "program": "VASP 6.6.1", "values": {"magnetic order": "ferromagnetic", "net spin moment": 1.0, "spin moment of Mo": 0.16}}, {"method": "PBE+D3", "program": "our DFT code", "values": {"magnetic order": "ferromagnetic", "net spin moment": 1.0, "spin moment of Mo": 0.15}, "vCPU_hours": 0.58, "longest_run": "Our DFT code, PBE+D3 relaxation (13 atoms, 200 k-points, spin-polarised, 6 steps): 17 s on 16 vCPUs (AMD EPYC)"}, {"method": "rev-vdW-DF2", "program": "VASP 6.6.1", "values": {"magnetic order": "ferromagnetic", "net spin moment": 1.0, "spin moment of Mo": 0.15}}, {"method": "revPBE+D3", "program": "our DFT code", "values": {"magnetic order": "ferromagnetic", "net spin moment": 1.0, "spin moment of Mo": 0.15}, "vCPU_hours": 0.58, "longest_run": "Our DFT code, revPBE+D3 single point (13 atoms, 6×6×6 k-mesh, spin-polarised, light settings): 21 s on 4 vCPUs (AMD EPYC)"}, {"method": "rVV10", "program": "VASP 6.6.1", "qualified_as": {"magnetic order": "undecided"}, "values": {"magnetic order": "ferromagnetic", "net spin moment": 1.0, "spin moment of Mo": 0.16}}, {"method": "vdW-DF-cx", "program": "VASP 6.6.1", "values": {"magnetic order": "ferromagnetic", "net spin moment": 0.99, "spin moment of Mo": 0.15}}, {"method": "vdW-DF2", "program": "VASP 6.6.1", "qualified_as": {"magnetic order": "undecided"}, "values": {"magnetic order": "ferromagnetic", "net spin moment": 1.0, "spin moment of Mo": 0.18}}, {"method": "vdW-DF3-opt2", "program": "VASP 6.6.1", "values": {"magnetic order": "ferromagnetic", "net spin moment": 1.0, "spin moment of Mo": 0.15}}], "meta-GGAs": [{"method": "LAK", "program": "VASP 6.6.1", "qualified_as": {"magnetic order": "undecided"}, "values": {"magnetic order": "ferromagnetic", "net spin moment": 1.0, "spin moment of Mo": 0.19}}, {"method": "MS2", "program": "VASP 6.6.1", "qualified_as": {"magnetic order": "undecided"}, "values": {"magnetic order": "ferromagnetic", "net spin moment": 1.0, "spin moment of Mo": 0.18}}, {"method": "OFR2", "program": "VASP 6.6.1", "qualified_as": {"magnetic order": "undecided"}, "values": {"magnetic order": "ferromagnetic", "net spin moment": 1.0, "spin moment of Mo": 0.16}}, {"method": "revTPSS", "program": "VASP 6.6.1", "qualified_as": {"magnetic order": "undecided"}, "values": {"magnetic order": "ferromagnetic", "net spin moment": 1.0, "spin moment of Mo": 0.16}}, {"method": "r²SCAN", "program": "our DFT code", "qualified_as": {"magnetic order": "undecided"}, "values": {"magnetic order": "ferromagnetic", "net spin moment": 1.0, "spin moment of Mo": 0.17}, "vCPU_hours": 1.4, "H100_GPU_hours": 0.0011, "longest_run": "Our DFT code, r²SCAN single point with band energies (13 atoms, 192 k-points, bands at 13 k-points, spin-polarised): 1.8 min on 4 vCPUs (AMD EPYC 7R43)"}, {"method": "r²SCAN", "program": "VASP 6.6.1", "qualified_as": {"magnetic order": "undecided"}, "values": {"magnetic order": "ferromagnetic", "net spin moment": 1.0, "spin moment of Mo": 0.18}}, {"method": "r²SCAN", "program": "ABINIT 10.8.3", "qualified_as": {"magnetic order": "undecided"}, "values": {"magnetic order": "ferromagnetic", "net spin moment": 1.0, "spin moment of Mo": 0.18}}, {"method": "r²SCAN+D3", "program": "our DFT code", "qualified_as": {"magnetic order": "undecided"}, "values": {"magnetic order": "ferromagnetic", "net spin moment": 1.0, "spin moment of Mo": 0.18}, "vCPU_hours": 1.2, "longest_run": "Our DFT code, r²SCAN+D3 single point with band energies (13 atoms, 6×6×6 k-mesh, bands at 16 k-points, spin-polarised): 33 s on 16 vCPUs (AMD EPYC)"}, {"method": "r²SCAN+D4", "program": "our DFT code", "qualified_as": {"magnetic order": "undecided"}, "values": {"magnetic order": "ferromagnetic", "net spin moment": 1.0, "spin moment of Mo": 0.18}, "vCPU_hours": 0.93, "longest_run": "Our DFT code, r²SCAN+D4 single point (13 atoms, 5×5×5 k-mesh, spin-polarised, light settings): 22 s on 4 vCPUs (AMD EPYC)"}, {"method": "r²SCAN+rVV10", "program": "our DFT code", "qualified_as": {"magnetic order": "undecided"}, "values": {"magnetic order": "ferromagnetic", "net spin moment": 1.0, "spin moment of Mo": 0.18}, "vCPU_hours": 1.1, "longest_run": "Our DFT code, r²SCAN+rVV10 single point with band energies (13 atoms, 243 k-points, bands at 16 k-points, spin-polarised): 33 s on 16 vCPUs (AMD EPYC)"}, {"method": "r²SCAN-L", "program": "VASP 6.6.1", "qualified_as": {"magnetic order": "undecided"}, "values": {"magnetic order": "ferromagnetic", "net spin moment": 1.0, "spin moment of Mo": 0.17}}, {"method": "SCAN", "program": "VASP 6.6.1", "qualified_as": {"magnetic order": "undecided"}, "values": {"magnetic order": "ferromagnetic", "net spin moment": 1.0, "spin moment of Mo": 0.17}}], "functionals with a Hubbard U": [{"method": "PBE+U", "program": "our DFT code", "qualified_as": {"magnetic order": "its energy against the other sort of order wasn't established"}, "values": {"magnetic order": "ferrimagnetic", "net spin moment": 5.0, "spin moment of Mo": 2.07}, "vCPU_hours": 6.3, "longest_run": "Our DFT code, PBE+U relaxation (26 atoms, 72 k-points, spin-polarised, 8 steps): 3.1 min on 16 vCPUs (AMD EPYC)"}, {"method": "PBEsol with its own U and V", "program": "our DFT code", "structure_from": "r²SCAN", "calculation": "linear response for U and V", "magnetic_order_of_its_ground_state": "ferromagnetic, undecided", "values": {"spin moment of Mo": 0.59}, "vCPU_hours": 1.2, "longest_run": "Our DFT code, PBEsol+U+V self-consistent Hubbard parameters by DFPT with ground states and bands (13 atoms, 2×2×2 k-mesh, 4-point q-mesh, spin-polarised): 4.5 min on 16 vCPUs (AMD EPYC)"}, {"method": "r²SCAN with its own U and V", "program": "our DFT code", "structure_from": "r²SCAN", "calculation": "linear response for U and V in r²SCAN", "magnetic_order_of_its_ground_state": "ferromagnetic, undecided", "values": {"spin moment of Mo": 0.37}, "vCPU_hours": 24, "longest_run": "Our DFT code, r²SCAN+U+V self-consistent Hubbard parameters by finite-difference linear response in the cell and a supercell, with ground states and bands (104 atoms, 1 k-point, spin-polarised): 45 min on 32 vCPUs (Intel Xeon)"}], "hybrid functionals": [{"method": "B3LYP", "program": "our DFT code", "qualified_as": {"magnetic order": "its energy against the other sort of order wasn't established"}, "values": {"magnetic order": "ferromagnetic", "net spin moment": 1.0, "spin moment of Mo": 0.18}, "vCPU_hours": 18, "longest_run": "Our DFT code, B3LYP single point, with its SCF unconverged (26 atoms, 32 k-points, spin-polarised): 16 min on 32 vCPUs (Intel Xeon)"}, {"method": "HSE06", "program": "our DFT code", "qualified_as": {"magnetic order": "its energy against the other sort of order wasn't established"}, "values": {"magnetic order": "ferromagnetic", "net spin moment": 1.0, "spin moment of Mo": 0.18}, "vCPU_hours": 16, "longest_run": "Our DFT code, HSE06 single point (26 atoms, 32 k-points, spin-polarised): 11 min on 32 vCPUs (AMD EPYC)"}, {"method": "HSE06", "program": "VASP 6.6.1", "qualified_as": {"magnetic order": "undecided"}, "values": {"magnetic order": "ferromagnetic", "net spin moment": 1.0, "spin moment of Mo": 0.19}}, {"method": "HSE06+D3", "program": "our DFT code", "values": {"magnetic order": "ferromagnetic", "net spin moment": 1.0, "spin moment of Mo": 0.17}, "vCPU_hours": 6.9, "longest_run": "Our DFT code, HSE06+D3 relaxation (13 atoms, 4×4×4 k-mesh, spin-polarised, 8 steps): 3.4 min on 16 vCPUs (Intel Xeon)"}, {"method": "HSEsol", "program": "our DFT code", "qualified_as": {"magnetic order": "undecided"}, "values": {"magnetic order": "ferromagnetic", "net spin moment": 1.0, "spin moment of Mo": 0.17}, "vCPU_hours": 28, "longest_run": "Our DFT code, HSEsol relaxation (26 atoms, 32 k-points, spin-polarised, 6 steps): 23 min on 32 vCPUs (AMD EPYC)"}, {"method": "PBE0", "program": "our DFT code", "qualified_as": {"magnetic order": "its energy against the other sort of order wasn't established"}, "values": {"magnetic order": "ferromagnetic", "net spin moment": 1.0, "spin moment of Mo": 0.19}, "vCPU_hours": 17, "longest_run": "Our DFT code, PBE0 single point (26 atoms, 32 k-points, spin-polarised): 13 min on 32 vCPUs (AMD EPYC)"}, {"method": "r²SCAN0", "program": "our DFT code", "qualified_as": {"magnetic order": "undecided"}, "values": {"magnetic order": "ferromagnetic", "net spin moment": 1.0, "spin moment of Mo": 0.23}, "vCPU_hours": 14, "longest_run": "Our DFT code, r²SCAN0 single point (26 atoms, 32 k-points, spin-polarised): 6.7 min on 32 vCPUs (AMD EPYC)"}, {"method": "r²SCANh", "program": "our DFT code", "qualified_as": {"magnetic order": "undecided"}, "values": {"magnetic order": "ferromagnetic", "net spin moment": 1.0, "spin moment of Mo": 0.19}, "vCPU_hours": 13, "longest_run": "Our DFT code, r²SCANh single point (26 atoms, 32 k-points, spin-polarised): 8.9 min on 32 vCPUs (Intel Xeon)"}]}}